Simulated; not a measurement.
{"formula": "Ti4Nb2Zn3C3", "space_group": "C2/c", "property": "relaxed structure and formation energy", "method": {"name": "r²SCAN", "program": "dft", "known_error": "On alloys and other crystals with few anions or none in our tests, it missed measured formation enthalpies by 0.05 eV per atom and volumes by 1.5% on average. Its competing phases and elements may have used any of our builds. Put on one zero, their energies agreed within 0.13 meV per atom in nine of ten, but about one magnetic run in fifty ended in another state."}, "notes": ["A learned potential took the relaxation's first steps, and DFT finished it. No distortion of lower symmetry was looked for, except any that an order of spins or orbitals brings, so the crystal may be unstable against one.", "The hull is built from a list of measured and predicted phases of these elements, in the same method. Most of those were relaxed by a learned potential and then loosely by DFT, which in a few left the potential's cell as it was.", "In our tests the cohesive energies of 22 transition metals missed by 0.4 eV per atom on average, and a compound carries its elements' errors in proportion.", "The states at the Fermi level are averaged over about 0.1 eV.", "A label such as Ti1 counts that element's sites, in the structure's order.", "Our list of phases has no other structure of this formula, so none was compared."], "structure": {"cell": {"a": 9.203, "b": 5.314, "c": 13.859, "beta": 102.93}, "sites": [["Ti", "8f", 0.1112, 0.0846, 0.0826], ["Ti", "8f", 0.2227, 0.0827, 0.4174], ["Nb", "8f", 0.0512, 0.4168, 0.9049], ["Zn", "4e", 0, 1.0148, 0.25], ["Zn", "8f", 0.2137, 0.3698, 0.249], ["C", "4c", 0.25, 0.25, 0], ["C", "8f", 0.0826, 0.252, 0.5001]], "relaxed_in": "r²SCAN", "before_relaxation": {"source": "a calculated one from the Open Quantum Materials Database", "space_group": "C2/c", "cell": {"a": 9.265, "b": 5.348, "c": 13.909, "beta": 102.79}, "sites": [["Ti", "8f", 0.111, 0.0838, 0.0828], ["Ti", "8f", 0.2226, 0.0832, 0.4172], ["Nb", "8f", 0.0525, 0.4165, 0.9066], ["Zn", "4e", 0, 0.9926, 0.25], ["Zn", "8f", 0.2029, 0.3801, 0.2489], ["C", "4c", 0.25, 0.25, 0], ["C", "8f", 0.0827, 0.2515, 0.5]]}}, "values": {"formation_energy_eV_per_atom": -0.577, "energy_above_hull_meV_per_atom": 65, "cohesive_energy_eV_per_atom": 5.48, "band_gap_eV": 0.0, "states_at_fermi_level_per_eV_per_atom": 0.46, "unenhanced_sommerfeld_coefficient_mJ_per_K2_per_mol_of_atoms": 1.08, "density_g_per_cm3": 6.13, "volume_Å3_per_atom": 13.76, "magnetic_order": "none", "dimensions_of_bonding": 3, "is_polar": false, "nearest_neighbours_Å": {"Ti–C": 2.09, "Nb–C": 2.18, "Zn–Zn": 2.73}, "neighbours": {"Ti1 and Ti2": "3 C at 2.09 to 2.11 Å, 3 Zn at 2.74 to 2.77 Å, 5 Ti at 2.85 to 3.07 Å and 4 Nb at 2.98 to 3.08 Å", "Nb": "3 C (2 at 2.18 and 1 at 2.19 Å), 8 Ti (2 at 2.98, 4 at 3.07 and 2 at 3.08 Å), 3 Zn (1 at 3.07 and 2 at 3.10 Å) and 1 Nb at 3.12 Å", "Zn1 and Zn2": "4 Zn at 2.73 to 2.74 Å, 4 Ti at 2.74 to 2.77 Å and 2 Nb at 3.07 to 3.10 Å", "C1 and C2": "4 Ti at 2.09 to 2.11 Å and 2 Nb at 2.18 to 2.19 Å [CTi₄Nb₂ octahedron, angles 85 to 94°]"}, "lowest_mixture_of_other_formulas": [{"formula": "Ti6C5", "space_group": "C2/m", "share_of_atoms": 0.509, "formation_energy_eV_per_atom": -0.984, "structure_is_from": "Alexandria"}, {"formula": "Nb6Zn7", "space_group": "R-3m", "share_of_atoms": 0.361, "formation_energy_eV_per_atom": -0.204, "structure_is_from": "the Materials Project"}, {"formula": "Ti3Zn3C", "space_group": "Fd-3m", "share_of_atoms": 0.13, "formation_energy_eV_per_atom": -0.521, "structure_is_from": "the Materials Project"}], "energy_above_that_mixture_meV_per_atom": 65}, "notes_on_the_results": {"notes": ["Through its 3 C, each Ti shares edges with 2 Ti and 1 Nb, and corners with 5 Ti (Ti–C–Ti 94 to 180°) and 4 Nb. Through its 3 C, Nb shares edges with 2 Ti and 1 Nb, and corners with 8 Ti and 1 Nb (Nb–C–Nb 180°). That count leaves out Zn.", "The formation energy is relative to ω-Ti (lower in r²SCAN than its usual form), bcc Nb, hcp Zn and graphite.", "No lower state came from starting with parallel or opposed spins."]}, "run_times": {"relaxation_and_ground_state": ["The learned potential PET-MAD, first guess at the structure, which DFT may not use (24 atoms): 6 s on 4 vCPUs (AMD EPYC).", "r²SCAN single point, 11 runs: from 9 s (24 atoms, 96 k-points, light settings) to 80 s (48 atoms, 48 k-points, spin-polarised, light settings) on 16 vCPUs, summing to 7.0 min.", "r²SCAN relaxation (24 atoms, 120 k-points, 7 steps): 30 s on 16 vCPUs (Intel Xeon).", "r²SCAN single point with band energies (24 atoms, 160 k-points, bands at 215 k-points): 47 s on 16 vCPUs (Intel Xeon).", "Together these used 2.2 vCPU-hours."]}}